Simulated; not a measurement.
{"formula": "Ba5Ta2O9(O2)", "space_group": "C2/c", "property": "Seebeck coefficient against doping and temperature", "of": {"carriers": "electrons"}, "method": {"name": "Boltzmann equation at a constant relaxation time, on HSE06's bands with spin–orbit coupling, as our own script fitted them to its levels and r²SCAN's", "program": "The DFT code and BoltzTraP2 26.3.1", "known_error": "In our only tests with gaps over 1 eV in r²SCAN, on three oxides and TiCoSb, whose gaps reach 2.2 eV, it fell short of all 14 measured coefficients, typically by a third. Our checks add no k-points between the lines that a note describes, so a value can occasionally be off by several times what they show, above all where many bands cross near an edge, as in a supercell."}, "notes": ["Each mass is that of one parabolic band with as many electrons and the same conductivity or Seebeck coefficient.", "The values without an axis are for grains of all orientations side by side. In so low a symmetry the axes are the conductivity's principal ones, which are found anew at each doping and temperature.", "While one sign of carrier conducts, the coefficient depends on how the relaxation time changes with energy, and not on its length. The second set of values has scattering in proportion to the density of states, which in doped crystals missed measurements by more, nearly always falling short, and sometimes had the wrong sign.", "The highest power factor is sought among the dopings of 10¹⁷ to 10²¹ per cm³ that give the coefficient the carriers' own sign, and leave the Fermi level within 0.5 eV of the gap.", "Doping only moves the Fermi level in the static crystal's bands, which is crude at 10²¹ per cm³. Phonon drag and polarons are left out, and whether the crystal can be so doped or so heated isn't calculated.", "The remaining notes are on the crystal's structure and ground state.", "In a wide-gap oxide of Ti, V, Nb, Ta, Mo or W, the gap in r²SCAN is typically 0 to 15% below the measured edge of absorption, by our tests."], "values": {"net_doping_per_cm3": [1e+18, 1e+19, 1e+20, 1e+21], "seebeck_coefficient_microvolt_per_K": {"300 K": [-590, -391, -194, -50], "600 K": [-657, -458, -262, -93], "900 K": [-701, -503, -306, -124]}, "seebeck_coefficient_with_scattering_by_density_of_states_microvolt_per_K": {"300 K": [-570, -372, -177, -28], "600 K": [-632, -434, -237, -54], "900 K": [-668, -470, -272, -81]}, "seebeck_coefficient_by_axis_microvolt_per_K": {"best conducting": {"300 K": [-576, -378, -178, -55], "600 K": [-639, -441, -244, -98], "900 K": [-691, -493, -297, -126]}, "second": {"300 K": [-605, -407, -212, -44], "600 K": [-670, -472, -274, -83], "900 K": [-704, -506, -308, -113]}, "third": {"300 K": [-610, -412, -219, -49], "600 K": [-680, -481, -283, -97], "900 K": [-718, -520, -322, -133]}}, "conductivity_over_relaxation_time_1e18_per_ohm_m_s": {"300 K": [0.017, 0.17, 1.7, 13], "600 K": [0.015, 0.15, 1.5, 12], "900 K": [0.014, 0.14, 1.3, 12]}, "conductivity_over_relaxation_time_by_axis_1e18_per_ohm_m_s": {"best conducting": {"300 K": [0.03, 0.3, 2.9, 15], "600 K": [0.023, 0.23, 2.2, 16], "900 K": [0.019, 0.19, 1.8, 15]}, "second": {"300 K": [0.013, 0.13, 1.3, 13], "600 K": [0.013, 0.13, 1.3, 12], "900 K": [0.012, 0.12, 1.2, 10]}, "third": {"300 K": [0.0093, 0.093, 0.95, 10], "600 K": [0.0099, 0.099, 1.0, 9.7], "900 K": [0.0097, 0.097, 0.96, 9.0]}}, "fermi_level_above_the_conduction_band_bottom_eV": {"300 K": [-0.12, -0.06, 0.01, 0.17], "600 K": [-0.29, -0.17, -0.04, 0.15], "900 K": [-0.47, -0.29, -0.11, 0.13]}, "conductivity_mass_in_electron_masses": {"300 K": [1.6, 1.6, 1.6, 2.2], "600 K": [1.8, 1.8, 1.9, 2.3], "900 K": [2.1, 2.1, 2.1, 2.4]}, "seebeck_mass_in_electron_masses": {"300 K": [2.1, 2.1, 2.0, 1.7], "600 K": [1.8, 1.8, 1.7, 1.7], "900 K": [1.7, 1.7, 1.7, 1.6]}, "highest_power_factor_over_relaxation_time_1e10_W_per_m_K2_s": {"300 K": 6.6, "600 K": 13, "900 K": 19}, "doping_at_that_power_factor_per_cm3": {"300 K": 1e+20, "600 K": 3e+20, "900 K": 6e+20}, "seebeck_coefficient_at_that_power_factor_microvolt_per_K": {"300 K": -172, "600 K": -168, "900 K": -166}, "gap_of_these_bands_eV": 4.63}, "structure": {"cell": {"a": 6.081, "b": 10.473, "c": 18.379, "beta": 91.6}, "sites": [["Ba", "4e", 0, 0.1628, 0.25], ["Ba", "8f", 0.0013, 0.4992, 0.3615], ["Ba", "8f", 0.0102, 0.1641, 0.4771], ["Ta", "8f", 0.0086, 0.1674, 0.6702], ["O", "4e", 0, 0.6859, 0.25], ["O", "8f", 0.0271, 0.0067, 0.6234], ["O", "8f", 0.1055, 0.4635, 0.5008], ["O", "8f", 0.2069, 0.2438, 0.8925], ["O", "8f", 0.2187, 0.0972, 0.757], ["O", "8f", 0.2403, 0.256, 0.3722]], "relaxed_in": "r²SCAN", "starting_structure": "a guess, made by putting other elements into another crystal's structure, and relaxing or resizing it with learned potentials"}, "ground_state": {"method": "r²SCAN", "program": "dft", "energy_above_hull_meV_per_atom": 0, "magnetic_order": "none"}, "notes_on_the_results": {"notes": ["The bands are r²SCAN's, corrected by a fit to HSE06's own levels at 34 k-points. Near the edges the fit misses a point that is left out of it by about 5 meV, on average.", "The bands have a gap of 4.63 eV.", "The sums count the calculated bands' states within 1.2 eV of the band edges, with BoltzTraP2's limit on the Fermi function's argument (fd._FD_XMAX) set to 60. For the second set, our script finds the mean squared velocity at each energy in bins of 0.005 meV, on up to eight randomly shifted k-meshes.", "BoltzTraP2 interpolated the bands from 1,075 k-points that symmetry leaves distinct, and misses further points near the edges by about 1 meV. The crystal's lattice planes lie up to 18.4 Å apart, so each k-point near a band edge was put on a line of 16 across the zone, at right angles to those planes. As a check, the sums were repeated with lines of half as many, and with a Fourier series that is smoother from one line to the next, each time with other random shifts. That changes the given tables of Seebeck coefficients and conductivities by 3% or less, with a coefficient's size taken as at least 86 μV/K and at most 500."]}, "run_times": {"this_property": ["r²SCAN+SOC single point with band energies, 6 runs (36 atoms, 24 k-points): from 22 s (bands at 4 k-points) to 96 s (bands at 50 k-points) on 16 vCPUs (AMD EPYC), summing to 6.4 min.", "Gaussian-process model of a hybrid's correction to the bands, 3 runs: 1 to 2 s each on 4 vCPUs (AMD EPYC), summing to 5 s.", "HSE06+SOC single point with band energies, 5 runs (36 atoms, 9 k-points, bands at 6 k-points, light settings): 2.5 to 2.8 min each on 32 vCPUs (AMD EPYC), summing to 13 min.", "r²SCAN+SOC single point with band energies, 19 runs (36 atoms, 24 k-points): from 83 s (bands at 51 k-points) to 13 min (bands at 50 k-points) on 16 vCPUs (Intel Xeon), summing to 77 min.", "BoltzTraP2, band interpolation and Boltzmann transport, 3 runs (36 atoms, 26 bands): from 43 s (543 irreducible k-points) to 2.0 min (1,075 irreducible k-points) on 4 vCPUs (AMD EPYC), summing to 4.3 min.", "Together these used 29 vCPU-hours."]}}